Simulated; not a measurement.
{"formula": "Rb4Ce3BiS8", "space_group": "R-3m", "property": "electric field gradients and quadrupole couplings", "method": {"name": "r²SCAN+rVV10", "program": "dft", "known_error": "In our tests on 74 crystals, none a known magnet or with a U, 83 quadrupole couplings lay typically 10% from the measured ones, but small ones can be far off, and in four salts with nearly degenerate d orbitals Fe's Mössbauer splittings were mostly 1.6 to 3 times too large."}, "notes": ["The gradients are for atoms at rest. Vzz is the tensor's principal value of largest size. A coupling is the size of eQVzz/h, for the isotope's tabulated quadrupole moment Q (Stone, IAEA, INDC(NDS)-0833, 2021, and for Bi arXiv:2503.19488). A site's number counts its element's sites in the structure's order. The gradients are calculated with harder PAW data than usual, which can change the gradients at elements other than Bi by about a tenth.", "Spin–orbit coupling is left out, which can move the gradients at and beside Ce and Bi. In our tests it moved some heavy elements' by next to nothing, and Bi's in Bi₂Se₃ by over half.", "The gradients are those of the magnetic state, whose order, uneven filling of the orbitals or slight distortion can give a site a gradient or an asymmetry that the structure's symmetry forbids. Where it makes a site's atoms differ, the largest is given. An NQR line leaves out the hyperfine field of that order, which would split it.", "The remaining notes are on the crystal's structure and ground state.", "r²SCAN leaves the 4f electron of trivalent Ce at the Fermi level, which can make an insulator a metal. A partly filled 4f shell has several states in r²SCAN, and a calculation can end in one that is up to 0.1 eV per atom above the lowest.", "The ground state's two gaps alone don't show whether spin–orbit coupling has inverted the bands.", "With spin–orbit coupling a gap in r²SCAN+rVV10 is usually too narrow, unless the bands are inverted, so it needn't be nearer the real one than the gap without.", "r²SCAN+rVV10 can choose the wrong magnetic order, or give one to a crystal that really has none."], "caution": "The crystal's structure or ground state is in some doubt; see the notes after the results.", "structure": {"cell": {"a": 8.436, "c": 22.819}, "sites": [["Rb", "3a", 0, 0, 0], ["Rb", "9e", 0.5, 0, 0], ["Ce", "9d", 0.5, 0, 0.5], ["Bi", "3b", 0, 0, 0.5], ["S", "6c", 0, 0, 0.2331], ["S", "18h", 0.1677, 0.8323, 0.0997]], "relaxed_in": "r²SCAN+rVV10", "starting_structure": "a calculated one from the Alexandria database"}, "values": {"sites": {"Rb1": {"Vzz_1e21_V_per_m2": -4.55, "asymmetry": 0.0, "isotope": "87Rb", "quadrupole_coupling_size_MHz": 14.7, "highest_NQR_line_MHz": 7.34}, "Rb2": {"Vzz_1e21_V_per_m2": -5.39, "asymmetry": 0.02, "isotope": "87Rb", "quadrupole_coupling_size_MHz": 17.4, "highest_NQR_line_MHz": 8.7}, "Ce": {"Vzz_1e21_V_per_m2": null}, "Bi": {"Vzz_1e21_V_per_m2": -5.17, "asymmetry": 0.0, "Vzz_axis": "along c", "isotope": "209Bi", "quadrupole_coupling_size_MHz": 52.8, "highest_NQR_line_MHz": 8.79}, "S1": {"Vzz_1e21_V_per_m2": 0.37, "asymmetry": 0.01, "isotope": "33S", "quadrupole_coupling_size_MHz": 0.624, "highest_NQR_line_MHz": 0.312}, "S2": {"Vzz_1e21_V_per_m2": 6.3, "asymmetry": 0.03, "isotope": "33S", "quadrupole_coupling_size_MHz": 10.6, "highest_NQR_line_MHz": 5.29}}}, "ground_state": {"method": "r²SCAN+rVV10", "program": "dft", "energy_above_hull_meV_per_atom": 0, "magnetic_order": "ferrimagnetic", "kind_of_order_is_decided_in_this_method": false}, "notes_on_the_results": {"notes": ["In 10²¹ V/m², Vzz comes out as +5.5 (asymmetry 0.08) at Ce. That isn't given as a value, since the f shell may be partly filled, and this calculation can't be relied on for which of its orbitals are filled.", "By Löwdin's projections, Bi's p orbital along the axis of Vzz holds 0.73 electrons, and the two across it 0.69 each on average. These counts move charge from anions to cations, so they compare only between sites with like neighbours, and to about 0.03 electron. In our tests an imbalance of under 0.2 electron followed the gradient poorly.", "The remaining notes are on the crystal's structure and ground state.", "The magnetic order is undecided, since the states that were compared may fill their orbitals differently.", "Beside the open 4f shell of trivalent Ce, the gap in r²SCAN+rVV10 usually opens at the 4f levels, and one of this size was typically a third of HSE06's in our tests."]}, "run_times": {"this_property": ["r²SCAN+rVV10 single point with electric field gradients (16 atoms, 108 k-points, spin-polarised, 800 eV cutoff): 10 min on 16 vCPUs (Intel Xeon).", "r²SCAN+rVV10 single point (16 atoms, 108 k-points, spin-polarised): 2.3 min on 16 vCPUs (Intel Xeon).", "Together these used 3.4 vCPU-hours."]}}